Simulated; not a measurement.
{"formula": "TlMoF4", "space_group": "C2/c", "property": "band gap", "method": {"name": "HSE06, without phonons or spin–orbit coupling", "program": "dft", "known_error": "In our one test on a magnet of a 4d or 5d metal HSE06's gap was about 2 eV wider than the measured one, and in 44 magnetic insulators of 3d metals it missed by 0.7 eV on average."}, "notes": ["Spin–orbit coupling, which is left out, may narrow this gap.", "In our tests on 202 insulators with thallium, it took 0.15 eV off the gap in the median, and up to 1.0.", "Excitations within a partly filled d shell can absorb light far below this gap.", "An atomic sphere holds only a third to three quarters of a 4d or 5d ion's spin.", "Coordinates of k are in the reciprocal axes of the conventional cell.", "The remaining notes are on the crystal's structure and ground state.", "The gap in r²SCAN+U may be too narrow, but a U on Mo or W can also open a gap in a crystal that is really a metal.", "r²SCAN+U can choose the wrong magnetic order, or give one to a crystal that really has none."], "structure": {"cell": {"a": 13.751, "b": 5.278, "c": 5.716, "beta": 107.74}, "sites": [["Tl", "4e", 0, 0.2276, 0.25], ["Mo", "4c", 0.25, 0.25, 0], ["F", "8f", 0.1054, 0.3821, 0.9422], ["F", "8f", 0.2053, 0.0658, 0.6614]], "relaxed_in": "r²SCAN+U (U = 2.7 eV on Mo)", "starting_structure": "a calculated one, made by putting other elements into a structure from the Materials Project or the Crystallography Open Database and relaxing it with the learned potential PET-OMat"}, "values": {"band_gap_eV": 3.72, "gap_type": "indirect", "valence_top_at": "zone-boundary point k = (1, 0, 0)", "conduction_bottom_at": "Γ", "least_direct_gap_eV": 3.77, "least_direct_gap_at": "zone-boundary point k = (1, 0, 0)", "band_gap_with_spin_orbit_eV": null, "sizes_of_the_largest_moments_within_atomic_spheres_μB": {"Mo": 1.71}}, "ground_state": {"method": "r²SCAN+U", "program": "dft", "energy_above_hull_meV_per_atom": 0, "band_gap_eV": 3.69, "band_gap_with_spin_orbit_eV": 3.56, "magnetic_order": "antiferromagnetic"}, "notes_on_the_results": {"notes": ["HSE06 with spin–orbit coupling isn't set up here for magnets. The change that the coupling makes in r²SCAN+U would leave a gap of 3.59 eV, but what it does to this partly filled shell there needn't hold in HSE06."]}, "run_times": {"this_property": ["HSE06 single point with band energies (12 atoms, 36 k-points, bands at 3 k-points, spin-polarised): 16 s on 16 vCPUs (AMD EPYC 9R45).", "PBEsol+U single point (12 atoms, 15 k-points, spin-polarised): 4 s on 4 vCPUs (AMD EPYC 9R45).", "HSE06 single point (12 atoms, 36 k-points, spin-polarised): 18 s on 16 vCPUs (Intel Xeon).", "Together these used 9.3 vCPU-minutes."]}}